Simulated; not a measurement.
{"formula": "WB2", "space_group": "Pmmn", "property": "electric field gradients and quadrupole couplings", "method": {"name": "r²SCAN", "program": "dft", "known_error": "In our tests on 74 crystals, 83 quadrupole couplings of various elements lay typically 10% from the measured ones, and within 25% four times in five, though small ones can be far off."}, "notes": ["The gradients are for atoms at rest. Vzz is the tensor's principal value of largest size. A coupling is the size of eQVzz/h, for the isotope's tabulated quadrupole moment Q (Stone, IAEA, INDC(NDS)-0833, 2021).", "Spin–orbit coupling is left out, which can move the gradients at and beside W. In our tests it moved some heavy elements' by next to nothing, and Bi's in Bi₂Se₃ by over half.", "We haven't compared a gradient at W with measurement, so the known error doesn't cover it."], "caution": "Some of these results are doubtful; see the notes after them.", "values": {"sites": {"W": {"Vzz_1e21_V_per_m2": -22.3, "asymmetry": 0.48}, "B": {"Vzz_1e21_V_per_m2": -0.56, "asymmetry": 0.49, "Vzz_axis": "along c", "isotope": "11B", "quadrupole_coupling_size_MHz": 0.549, "highest_NQR_line_MHz": 0.285}}}, "structure": {"origin_choice": 2, "cell": {"a": 2.917, "b": 4.649, "c": 4.214}, "sites": [["W", "2a", 0.25, 0.25, 0.1211], ["B", "4e", 0.25, 0.0573, 0.6157]], "relaxed_in": "r²SCAN", "starting_structure": "a calculated one from the Open Quantum Materials Database"}, "ground_state": {"method": "r²SCAN", "program": "dft", "energy_above_hull_meV_per_atom": 13, "magnetic_order": "none"}, "notes_on_the_results": {"notes": ["By Löwdin's projections, B's p orbital along the axis of Vzz holds 0.95 electrons, and the two across it 0.79 each on average. These counts move charge from anions to cations, so they compare only between sites with like neighbours, and to about 0.03 electron. In our tests an imbalance of under 0.2 electron followed the gradient poorly.", "At W, a coarser mesh of k-points may change the gradient by up to a quarter, or by 0.04 × 10²¹ V/m² where it is small.", "The remaining notes are on the crystal's structure and ground state.", "The crystal lies 13 meV per atom above another structure of this formula, one from our own calculations in space group P6_3/mmc."]}, "run_times": {"this_property": ["r²SCAN single point with electric field gradients (6 atoms, 6,760 k-points): 9 s on 16 vCPUs (AMD EPYC).", "r²SCAN single point with electric field gradients (6 atoms, 3,168 k-points): 16 s on 4 vCPUs (AMD EPYC).", "r²SCAN single point (6 atoms, 1,512 k-points): 12 s on 4 vCPUs (AMD EPYC).", "Together these used 4.3 vCPU-minutes."]}}